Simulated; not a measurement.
{"formula": "TbCo2Si2", "space_group": "I4/mmm", "property": "optical response and colour of a metal", "method": {"name": "r²SCAN", "program": "our DFT code", "known_error": "In our tests on 21 metals, its reflectance near 633 nm missed the measured one by 4 percentage points in the median, but by 19 to 28 in copper, TiN and AuAl₂, and in an earlier test by 38 in VN."}, "notes": ["The spectrum is that of independent particles, without local fields or spin–orbit coupling. The free electrons' damping isn't calculated, but taken as 0.1 eV. The transitions between bands are smeared by 0.1 eV, and their lifetimes, which would smooth peaks and dips, are left out.", "A reflectance is a flat surface's at normal incidence, and the colour is that of its mirror reflection in daylight. They and ε are means over polarisations. The film is free-standing and has that mean ε, and the sunlight is AM1.5G. The sphere is far smaller than the wavelength, and a value for a range is a mean over photon energy. The dip is the lowest clear local minimum from 390 to 750 nm, and its place is only rough.", "The 4f electrons of Tb are held in the core, so every transition from or to them is missing.", "The lowest plasmon is taken as the first energy at which ε₁ rises through zero with an ε₂ under 2, or under 5 if that zero is sharp. The strongest peak of energy loss can lie far higher. Over 8 eV ε₁ often grazes zero, so the plasmon can be many eV wide, and another zero could have counted. Its energy hasn't been tested against measurement.", "The remaining notes are on the crystal's structure and ground state.", "Tb is calculated as trivalent, with its 4f electrons held in the core, so their moment and levels are left out. Its PAW file is pslibrary's, regenerated with an added f projector that was set by agreement with VASP."], "values": {"unscreened_plasma_energy_of_free_electrons_eV": 4.08, "least_unscreened_plasma_energy_over_polarisations_eV": 3.44, "polarisation_of_plasmon_and_onset": "along c", "lowest_plasmon_eV": 17.23, "interband_onset_eV": null, "reflectance_percent": {"450 nm": 42, "550 nm": 42, "633 nm": 48, "650 nm": 49}, "permittivity_at_633_nm": {"ε1": -2.4, "ε2": 14}, "dip_in_reflectance": {"wavelength_nm": 500, "reflectance_percent": 38}, "interband_ε2": {"0.5 eV": 48, "0.75 eV": 45, "1 eV": 27, "1.25 eV": 21, "1.5 eV": 17, "2 eV": 13, "3 eV": 12, "5 eV": 7.2}, "plasmonic_quality_−ε1/ε2_at_633_nm": 0.18, "colour_CIELAB": {"L*": 71, "a*": 5, "b*": 1, "C*": 5}, "sunlight_absorbed_by_an_opaque_piece_percent": 45, "daylight_through_a_10_nm_film_percent": 39, "width_of_hyperbolic_range_eV": 0.0, "absorption_of_a_small_sphere_in_water_um2_per_um3": {"400 to 700 nm": 18, "700 to 1350 nm": 7.2}, "mean_interband_ε2_from_800_to_2500_nm": 31}, "structure": {"cell": {"a": 3.855, "c": 9.74}, "sites": [["Tb", "2a", 0, 0, 0], ["Co", "4d", 0, 0.5, 0.25], ["Si", "4e", 0, 0, 0.3701]], "relaxed_in": "r²SCAN", "starting_structure": "a measured one from the Crystallography Open Database"}, "ground_state": {"method": "r²SCAN", "program": "our DFT code", "energy_above_hull_meV_per_atom": 0, "magnetic_order_without_4f_moments": "none"}, "notes_on_the_results": {"notes": ["The free electrons' plasma energy is 4.08 eV (3.4 across c and 5.1 along c). The plasmon is given for light polarised along c, where the crystal conducts best. That polarisation's ε₁ first rises through zero at 1.91 eV, but with an ε₂ of 5.7 that is too damped to count as a plasmon. The lowest zero that is sharp, or has little loss, is the plasmon at 17.23 eV.", "Up to 8 eV, the mean ε₂ of the transitions between bands has local peaks of 50 at 0.6 eV, 13 at 3.1 eV and 9.9 at 6.5 eV. For light polarised along c, the ε₂ of the transitions between bands is already over 1 at 0.3 eV, the lowest energy that is looked at, so no onset is given. A clear window, in which it stays under 1 just above the plasmon, is looked for only where the plasmon lies under 5 eV.", "At 633 nm, by axis, ε is −3.9 + 18i across c and 0.45 + 5.6i along c. Depending on the polarisation, it reflects 57% across c and 31% along c, a contrast of 25 points by the unrounded values.", "The absorption of a small sphere of it in water has no strong, clear peak between 0.5 and 5 eV, but rises to 46 μm² per μm³ by 5 eV. The sphere's plasmon needs ε₁ near −3.5 and a small ε₂.", "From 0.50 eV to 1.73 eV, ε₁ is negative for one polarisation and positive for another, and that is the widest of several such stretches. But to count as hyperbolic it has to be larger in size than ε₂ in both, and no such range is 0.05 eV wide. Within that stretch it comes nearest at 0.64 eV, where ε is 9.4 + 43i across c and −63 + 85i along c."]}, "run_times": {"this_property": ["Our DFT code, r²SCAN single point with independent-particle optics (5 atoms, 864 k-points, 38 empty bands): 3.1 min on 4 vCPUs (AMD EPYC)."]}}